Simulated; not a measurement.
{"formula": "Rb3Tm2PuS6", "space_group": "C2/m", "property": "effective masses", "method": {"name": "r²SCAN+rVV10 without spin–orbit coupling or phonons, as the bare bands' conductivity masses, averaged over each edge's carriers at 300 K", "program": "Our DFT code and BoltzTraP2 26.3.1"}, "notes": ["A carrier's mass is the harmonic mean over directions.", "The distance to the next band is the least at one k-point, among the states within 0.1 eV of the edge.", "A density-of-states mass is that of one band with both spins which would hold as many carriers.", "Real 4f levels, which are left out, can lie within the gap, and then take the place of a band edge.", "The moments are held in their order, which a real crystal may have lost at 300 K. Another order, even of nearly the same energy, can halve or double a heavy mass.", "Values are capped at 50 mₑ. A heavier mass is only rough, and the interpolation's noise can make it far too light.", "In reality an actinide's 5f bands are much changed by spin–orbit coupling and by correlation, which are left out, so the figures for any edge that is made of them are only a rough guide.", "Coordinates of k are in the reciprocal axes of the conventional cell.", "The remaining notes are on the crystal's structure and ground state.", "Tm is calculated as trivalent, with its 4f electrons held in the core, so their moment and levels are left out. Its PAW file is pslibrary's, regenerated with an added f projector that was set by agreement with VASP.", "Tm's empty 4f level may really lie below the conduction band, and narrow the gap.", "A partly filled 5f shell has several states in r²SCAN, and a calculation can end in one that is up to 0.1 eV per atom above the lowest, with another gap and another ranking of the magnetic orders.", "r²SCAN puts the filled 5f levels of plutonium too high and the empty ones too low, so the real gap may be much wider than r²SCAN's.", "r²SCAN+rVV10 can choose the wrong magnetic order, or give one to a crystal that really has none."], "caution": "Some of these results are doubtful; see the notes after them.", "structure": {"cell": {"a": 6.982, "b": 12.147, "c": 7.942, "beta": 107.13}, "sites": [["Rb", "2a", 0, 0, 0], ["Rb", "4g", 0, 0.3349, 0], ["Tm", "4h", 0, 0.1668, 0.5], ["Pu", "2d", 0, 0.5, 0.5], ["S", "4i", 0.2216, 0, 0.6921], ["S", "8j", 0.2351, 0.3284, 0.6926]], "relaxed_in": "r²SCAN+rVV10", "starting_structure": "a calculated one from the Alexandria database"}, "values": {"electron_mass_mₑ": 16, "electron_masses_by_direction_mₑ": {"at 7° from a": 9.2, "along b": 15, "at 7° from the normal to the ab plane": "over 50"}, "electron_density_of_states_mass_mₑ": 7.3, "effective_density_of_conduction_states_at_300_K_per_cm3": 5e+20, "conduction_bottom_at": "zone-boundary point k = (0, 1, 0.5)", "distance_to_the_next_conduction_band_of_its_spin_eV": 0.07, "distance_to_the_conduction_bottom_of_the_other_spin_eV": 0.49, "hole_mass_mₑ": "over 50", "hole_masses_by_direction_mₑ": {"along a": 35, "along b": 42, "normal to the ab plane": "over 50"}, "hole_density_of_states_mass_mₑ": 14, "effective_density_of_valence_states_at_300_K_per_cm3": 1.3e+21, "valence_top_at": "zone-boundary point k = (0, 1, 0)", "distance_to_the_next_valence_band_of_its_spin_eV": 0.0, "distance_to_the_valence_top_of_the_other_spin_eV": 1.42}, "ground_state": {"method": "r²SCAN+rVV10", "program": "our DFT code", "energy_above_hull_meV_per_atom": 4, "magnetic_order_without_4f_moments": "ferromagnetic", "kind_of_order_is_decided_in_this_method": false}, "notes_on_the_results": {"notes": ["Electrons, whose edge lies at the zone-boundary point k = (0, 1, 0.5): 9.20 mₑ at 7° from a, 15.1 along b and 62 at 7° from the normal to the ab plane, with a harmonic mean of 15.7. Their density-of-states mass, that of one band with both spins which would hold as many carriers as all their valleys do, is 7.33 mₑ. At the edge's own wavevector, the next band of its spin lies 0.16 eV higher. Among the states within 0.1 eV of the edge, that vertical distance falls to about 0.07 eV. The other spin's edge lies about 0.49 eV higher.", "The valence band comes within 0.02 eV of its top at the zone-boundary point k = (0, 1, 0.5) too.", "Holes, whose edge lies at the zone-boundary point k = (0, 1, 0): 35.3 mₑ along a, 42.0 along b and 870 normal to the ab plane, with a harmonic mean of 56. Their band comes within 0.02 eV of that edge at the zone-boundary point k = (0, 1, 0.5), where the gap counts as direct. Their density-of-states mass, that of one band with both spins which would hold as many carriers as all their valleys do, is 13.6 mₑ. At the edge's own wavevector, the next band of its spin lies 0.12 eV lower. Among the states within 0.1 eV of the edge, that vertical distance falls to zero. The other spin's edge lies about 1.42 eV lower.", "HSE06 puts the conduction bottom at zone-boundary point k = (0.5, 0.5, −0.5), so the electrons' masses may differ from these.", "HSE06 puts the valence top at Γ, so the holes' masses may differ from these.", "The gap of these bands, 1.00 eV, is well under HSE06's, 2.47, so their edges may be other states than the real ones, or have other shapes.", "The remaining notes are on the crystal's structure and ground state.", "The ground state's moments on plutonium are the spins alone, without the orbital moments that spin–orbit coupling brings. The real moments on plutonium, and their order, may be quite different, or they may vanish.", "The magnetic order is undecided, since the lowest states are too close to rank with confidence.", "The gap depends on the order: in r²SCAN+rVV10 and on the same k-points, another state, with opposed spins and no net moment, has a gap that is 0.05 eV wider."], "on_the_method": {"known_error": "We have no test on magnets or on bands as narrow as its electrons' and holes', whose masses depend strongly on the functional, and whose real carriers often hop as small polarons."}}, "run_times": {"this_property": ["Our DFT code, r²SCAN+rVV10 single point with band energies, 5 runs (12 atoms, 180 k-points, spin-polarised): from 58 s (bands at 320 k-points) to 2.3 min (bands at 244 k-points) on 16 vCPUs, summing to 7.7 min.", "BoltzTraP2, band interpolation and Boltzmann transport (12 atoms, 7 bands, 361 irreducible k-points): 7 s on 4 vCPUs (AMD EPYC).", "Together these used 2.1 vCPU-hours."]}}